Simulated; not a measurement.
{"formula": "Ga2O3", "space_group": "C2/m", "property": "the elastic constants, and the bulk, shear and Young's moduli", "method": {"name": "small strains, starting from the crystal as relaxed in rVV10", "program": "VASP 6.6.1", "run_in": "rVV10", "as_run": ["VASP strained the relaxed crystal, in rVV10."], "in_general": "The cell is strained slightly along each independent direction, its atoms are relaxed, and the elastic constants are read from the stresses, in the ground state's own method and magnetic order. The moduli are Hill's means for a dense polycrystal at 0 K. They say how a perfect crystal gives at first, and nothing of when it yields or breaks. Our DFT code, VASP or ABINIT gives the forces and stresses, and our own scripts fit the constants to them. Outside our DFT code they also relax the atoms, and they correct VASP's stress for its cutoff."}, "notes": ["VASP strained the relaxed crystal, in rVV10."], "values": {"bulk_modulus_in_GPa": 154, "shear_modulus_in_GPa": 67, "Young's_modulus_in_GPa": 176}, "structure": {"cell": {"a": 12.475, "b": 3.101, "c": 5.904, "beta": 103.71}, "sites": [["Ga", "4i", 0.0904, 0, 0.2945], ["Ga", "4i", 0.3414, 0, 0.187], ["O", "4i", 0.1651, 0, 0.6087], ["O", "4i", 0.1734, 0, 0.063], ["O", "4i", 0.4961, 0, 0.7559]], "relaxed_in": "rVV10", "starting_structure": "a measured one from the Crystallography Open Database"}, "notes_on_the_results": {"notes": ["Elastic constants in GPa (atoms relaxed under strains of about 1%, x along a and y in the plane of a and b): C₁₁ = 209, C₁₂ = 109, C₁₃ = 115, C₂₂ = 307, C₂₃ = 66.9, C₃₃ = 300, C₄₄ = 44.0, C₅₅ = 62.2, C₆₆ = 86.2, C₁₅ = −16.9, C₂₅ = 12.1, C₃₅ = 7.5, C₄₆ = 16.1.", "A polycrystal, by Hill's mean: bulk modulus 154 GPa, shear modulus 67.3 GPa, Young's modulus 176 GPa, Poisson's ratio 0.31."]}, "run_times": {"this_calculation": ["The learned potential PET-OMat, finite-difference Hessian to precondition DFT's relaxation, 9 runs (10 atoms): 9 to 12 s each on 4 vCPUs, summing to 90 s.", "VASP, rVV10 relaxation in a fixed cell for the elastic constants, 9 runs (10 atoms, 160 k-points): from 85 s (2 steps) to 4.0 min (3 steps) on 16 vCPUs, summing to 23 min.", "Together these used 6.4 vCPU-hours."]}}